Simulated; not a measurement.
{"formula": "C12H12AgN3O5", "space_group": "P-1", "property": "Bader charges", "method": {"name": "r²SCAN+rVV10, with Bader's analysis of the density", "program": "our DFT code", "known_error": "In our tests on over 100 crystals, our DFT code's and VASP's mean charges of an element differed by 0.01 e in the median, and by about 0.3 e at most, in perchlorates, where our DFT code's match a calculation with all the electrons."}, "notes": ["Sites are numbered by element in the order of the structure's list, and are given only where an element's atoms differ by 0.05 e or more.", "A Bader charge is not an oxidation state: in a salt it's usually smaller, and in an alloy it also counts how the atoms share the space.", "Our own script averages the atoms' charges, and gives any maximum of the density on a bond between two like atoms of a non-metal or metalloid to those atoms.", "The remaining notes are on the crystal's structure and ground state.", "r²SCAN+rVV10 puts Cu's and Ag's filled d levels too high, so such a compound's gap is typically 0.6 to 1.1 eV too narrow, and can close."], "caution": "The crystal's structure or ground state is in some doubt; see the notes after the results.", "structure": {"cell": {"a": 6.6, "b": 8.519, "c": 11.607, "alpha": 74.53, "beta": 87.52, "gamma": 74.9}, "sites": [["Ag", "2i", 0.2003, 0.0258, 0.3654], ["C", "2i", -0.0135, -0.0091, 0.1218], ["C", "2i", 0.0488, 0.633, 0.531], ["C", "2i", 0.0771, 0.4585, 0.3954], ["C", "2i", 0.1252, 0.5921, 0.4271], ["C", "2i", 0.1513, 0.4188, 0.2836], ["C", "2i", 0.1906, 0.936, 0.9522], ["C", "2i", 0.1789, 0.9266, 0.0744], ["C", "2i", 0.2077, 0.3158, 0.1255], ["C", "2i", 0.3066, 0.4645, 0.106], ["C", "2i", 0.3127, 0.3292, 0.7995], ["C", "2i", 0.3672, 0.8478, 0.1513], ["C", "2i", 0.394, 0.243, 0.6999], ["O", "2i", 0.179, 0.9843, 0.574], ["O", "2i", 0.2441, 0.5292, 0.2096], ["O", "2i", 0.3748, 0.8251, 0.7289], ["O", "2i", 0.4724, 0.8084, 0.5503], ["O", "2i", 0.4712, 0.2474, 0.8952], ["N", "2i", 0.1266, 0.2957, 0.2467], ["N", "2i", 0.3456, 0.8702, 0.6189], ["N", "2i", 0.3934, 0.8588, 0.2574], ["H", "2i", -0.0273, -0.0161, 0.2164], ["H", "2i", 0.0861, 0.7367, 0.5552], ["H", "2i", 0.0782, 0.339, 0.0621], ["H", "2i", 0.2218, 0.6642, 0.3703], ["H", "2i", 0.2482, 0.5674, 0.0267], ["H", "2i", 0.1634, 0.3084, 0.835], ["H", "2i", 0.3382, 0.887, 0.914], ["H", "2i", 0.3051, 0.4638, 0.7745], ["H", "2i", 0.3005, 0.1607, 0.686], ["H", "2i", 0.3218, 0.2006, 0.1192], ["H", "2i", 0.4018, 0.3325, 0.6139], ["H", "2i", 0.4772, 0.4257, 0.1076]], "relaxed_in": "r²SCAN+rVV10", "starting_structure": "a measured one from the Crystallography Open Database"}, "values": {"mean_charges_e": {"Ag": 0.7, "C": 0.34, "O": -0.79, "N": -0.53, "H": 0.07}, "charges_of_unlike_sites_e": {"C1": -0.02, "C2": -0.01, "C3": 0.01, "C4": -0.02, "C5": 1.3, "C6": -0.02, "C7": 0.0, "C8": 0.34, "C9": 0.43, "C10": 0.4, "C11": 1.31, "C12": 0.32, "O1": -0.61, "O2": -1.12, "O3": -0.55, "O4": -0.55, "O5": -1.12, "N1": -1.23, "N2": 0.87, "N3": -1.24, "H1": 0.1, "H2": 0.09, "H3": 0.02, "H4": 0.1, "H5": 0.04, "H6": 0.05, "H7": 0.1, "H8": 0.06, "H9": 0.07, "H10": 0.06, "H11": 0.07, "H12": 0.07}, "mean_basin_volumes_Å3": {"Ag": 19.3, "C": 8.9, "O": 14.2, "N": 10.6, "H": 6.0}}, "ground_state": {"method": "r²SCAN+rVV10", "program": "our DFT code", "energy_above_hull_meV_per_atom": 376, "magnetic_order": "none"}, "notes_on_the_results": {"notes": ["The remaining notes are on the crystal's structure and ground state.", "The crystal's relaxation moved far from the starting structure.", "Its volume ends 6% smaller and its cell's a ends 7% shorter than in the measured structure from which it began. The calculation leaves out thermal and zero-point expansion."]}, "run_times": {"this_property": ["Our DFT code, r²SCAN+rVV10 single point with Bader charges (66 atoms, 72 k-points): 42 s on 16 vCPUs (AMD EPYC)."]}}